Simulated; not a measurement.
{"formula": "Ca2B6O11", "space_group": "P2_1/c", "property": "point defect", "of": {"defect": "interstitial H"}, "method": {"name": "HSE06 supercell at one k-point, with the atoms held where r²SCAN left them after a search in PBEsol, and corrected for its size", "program": "VASP 6.6.1, with our DFT code for the band gap and the permittivities, and pydefect 0.10.1 for the correction", "known_error": "Hydrogen's levels were 0.09 eV from measured ones on average in eight semiconductors, though in wide gaps it came out deep where a shallow state is also seen."}, "notes": ["Charges from +1 to −1 were calculated, in a supercell of 76 atoms whose images lie 8.6 Å apart. There, at one mean-value k-point, away from Γ, VASP relaxed ten defect structures with PBEsol, and then, with r²SCAN, the best at each charge that the defect held. A relaxation stops, often at its first step in the second functional, once it is predicted to gain under 4 meV more in the first or 8 meV in the second, and that gain is counted. One that runs out of steps may have up to 50 meV left. The size correction (after Kumagai and Oba) uses a static permittivity of 6.6 to 7.3 by axis.", "Only its likeliest places were calculated, so a lower one may have been missed. Only the nearest neighbours are listed, so longer bonds may be left out.", "The remaining notes are on the crystal's structure and ground state.", "The gap in r²SCAN is typically 20 to 30% too narrow, by our tests."], "caution": "Some of these results are doubtful; see the notes after them.", "structure": {"cell": {"a": 8.568, "b": 10.724, "c": 8.631, "beta": 111.31}, "sites": [["Ca", "4e", 0.0251, 0.0085, 0.2814], ["Ca", "4e", 0.4157, 0.1615, 0.6406], ["B", "4e", 0.0092, 0.2495, 0.9881], ["B", "4e", 0.196, 0.237, 0.3073], ["B", "4e", 0.24, 0.6157, 0.6212], ["B", "4e", 0.2852, 0.6554, 0.1006], ["B", "4e", 0.287, 0.0635, 0.9599], ["B", "4e", 0.4163, 0.08, 0.267], ["O", "4e", 0.0709, 0.1988, 0.1543], ["O", "4e", 0.0803, 0.6527, 0.6261], ["O", "4e", 0.1142, 0.6351, 0.0287], ["O", "4e", 0.1437, 0.195, 0.4448], ["O", "4e", 0.2199, 0.5506, 0.463], ["O", "4e", 0.2239, 0.1241, 0.8075], ["O", "4e", 0.326, 0.5352, 0.7647], ["O", "4e", 0.3458, 0.7264, 0.6376], ["O", "4e", 0.362, 0.1803, 0.3462], ["O", "4e", 0.3983, 0.5582, 0.1378], ["O", "4e", 0.3997, 0.1189, 0.0959]], "relaxed_in": "r²SCAN", "starting_structure": "a calculated one from the Materials Project"}, "values": {"host_band_gap_eV": 7.52, "stable_charges": [1, -1], "transition_levels": [{"charges": "+1/-1", "above_valence_band_eV": 3.88, "below_conduction_band_eV": 3.64}]}, "ground_state": {"method": "r²SCAN", "program": "our DFT code", "energy_above_hull_meV_per_atom": 0, "magnetic_order": "none"}, "notes_on_the_results": {"notes": ["VASP then ran HSE06 on four of the defect's structures and on the perfect cell, with the atoms held. Those are the states that were stable in r²SCAN or might become so, and the hybrid hasn't tested any other charge. The valence-band top is the perfect cell's highest level, moved by r²SCAN's step from its k-point to the true top, and the gap of 7.5 eV is HSE06's by our DFT code.", "As the Fermi level rises through the gap, the defect's charge goes from +1 to −1. (+1/−1) lies 3.88 eV above the valence-band top and 3.64 eV below the conduction-band bottom. It takes more than one electron at once (negative U), and there the charge 0 lies 1.50 eV higher.", "Counting from the valence-band top, the study from r²SCAN's energies, in the same gap, has (+1/−1) at 3.79 eV.", "At a charge of +1, it has 1 O at 1.00 Å. At a charge of −1, it has 1 B at 1.24 Å.", "HSE06 often makes so wide a gap too narrow, by a few tenths of an eV or, in the widest, by over 2 eV, so levels may lie further from one edge or both than is given, and one just inside the true gap may be missed."]}, "run_times": {"this_property": ["Our DFT code, r²SCAN single point (76 atoms, 16 k-points): 23 s on 16 vCPUs (Intel Xeon).", "Our DFT code, HSE06 single point (76 atoms, 8 k-points): 2.4 min on 32 vCPUs (Intel Xeon).", "Our DFT code, r²SCAN single point with band energies (76 atoms, 36 k-points, bands at 4 k-points): 23 s on 16 vCPUs (Intel Xeon).", "Our DFT code, r²SCAN DFPT Γ-point phonons, permittivity and Born charges with their ground state (76 atoms, 16 k-points, further k-points of its own for the field's response): 12 min on 16 vCPUs (Intel Xeon).", "pydefect, finite-size charge corrections, 19 runs: 1 to 5 s each on 4 vCPUs, summing to 54 s.", "Its runs, timed or not, include those on the perfect crystal, and the semilocal search for the defect's structures."]}}